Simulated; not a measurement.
{"formula": "SrHo2S4", "space_group": "Pnma", "property": "Bader charges", "method": {"name": "r²SCAN, with Bader's analysis of the density", "program": "our DFT code", "known_error": "In our tests on ten compounds of lanthanides with 4f in the core, our DFT code's charge on the lanthanide was 0.03 to 0.08 e higher than VASP's, and no other element's differed by more."}, "notes": ["A Bader charge is not an oxidation state: in a salt it's usually smaller, and in an alloy it also counts how the atoms share the space.", "Our own script averages the atoms' charges, and gives any maximum of the density on a bond between two like atoms of a non-metal or metalloid to those atoms.", "The remaining notes are on the crystal's structure and ground state.", "Ho is calculated as trivalent, with its 4f electrons held in the core, so their moment and levels are left out. Its PAW file is pslibrary's, regenerated with an added f projector that was set by agreement with VASP.", "The gap in r²SCAN is usually too narrow, but the 4f levels that are left out, above all Pr's and Tb's, can really lie inside a wide gap, and make the real one narrower still."], "structure": {"cell": {"a": 11.998, "b": 3.967, "c": 14.274}, "sites": [["Sr", "4c", 0.2417, 0.25, 0.1624], ["Ho", "4c", 0.066, 0.25, 0.3896], ["Ho", "4c", 0.0817, 0.25, 0.8996], ["S", "4c", 0.0864, 0.25, 0.5777], ["S", "4c", 0.2936, 0.25, 0.8275], ["S", "4c", 0.3715, 0.25, 0.5275], ["S", "4c", 0.4757, 0.25, 0.2841]], "relaxed_in": "r²SCAN", "starting_structure": "a calculated one from the Materials Project"}, "values": {"mean_charges_e": {"Sr": 1.56, "Ho": 1.98, "S": -1.38}, "mean_basin_volumes_Å3": {"Sr": 18.8, "Ho": 15.2, "S": 30.1}}, "ground_state": {"method": "r²SCAN", "program": "our DFT code", "energy_above_hull_meV_per_atom": 0, "magnetic_order_without_4f_moments": "none"}, "run_times": {"this_property": ["Our DFT code, r²SCAN single point with Bader charges (28 atoms, 56 k-points): 19 s on 16 vCPUs (AMD EPYC)."]}}